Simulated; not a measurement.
{"formula": "Sc2O2Se", "space_group": "Fddd", "property": "Bader charges", "method": {"name": "r²SCAN, with Bader's analysis of the density", "program": "our DFT code", "known_error": "In our tests on over 100 crystals, our DFT code's and VASP's mean charges of an element differed by 0.01 e in the median, and by about 0.3 e at most, in perchlorates, where our DFT code's match a calculation with all the electrons."}, "notes": ["A Bader charge is not an oxidation state: in a salt it's usually smaller, and in an alloy it also counts how the atoms share the space.", "Our own script averages the atoms' charges, and gives any maximum of the density on a bond between two like atoms of a non-metal or metalloid to those atoms.", "The remaining notes are on the crystal's structure and ground state.", "The gap in r²SCAN is typically 20 to 30% too narrow, by our tests."], "caution": "The crystal's structure or ground state is in some doubt; see the notes after the results.", "values": {"mean_charges_e": {"Sc": 2.02, "O": -1.38, "Se": -1.28}, "mean_basin_volumes_Å3": {"Sc": 9.3, "O": 12.6, "Se": 28.8}}, "structure": {"origin_choice": 2, "cell": {"a": 6.803, "b": 9.052, "c": 9.418}, "sites": [["Sc", "16f", 0.125, 0.4361, 0.125], ["O", "16g", 0.125, 0.125, 0.49], ["Se", "8a", 0.125, 0.125, 0.125]], "relaxed_in": "r²SCAN", "starting_structure": "a calculated one from the Alexandria database"}, "ground_state": {"method": "r²SCAN", "program": "our DFT code", "energy_above_hull_meV_per_atom": 45, "magnetic_order": "none"}, "notes_on_the_results": {"notes": ["The remaining notes are on the crystal's structure and ground state.", "Another structure of this formula, one built by analogy with a form of Sc₂O₂S, in space group P6_3/mmc, lies 45 meV per atom below the crystal."]}, "run_times": {"this_property": ["Our DFT code, r²SCAN single point with Bader charges (10 atoms, 256 k-points): 13 s on 4 vCPUs (AMD EPYC)."]}}